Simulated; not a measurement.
{"step": "SiHC(CH3)(NCH3)2* → SiC(CH3)(NCH3)2* + H*", "face": "NiSi(010)", "about": "Part of a network of reactions for the thermal atomic layer deposition of NiSi on itself. The slab was cut from the crystal at rev-vdW-DF2's lattice (a = 5.156, b = 3.364, c = 5.600 Å), and is 6.7 Å thick, with its lowest 40% of atoms held and Ni and Si outermost. In rev-vdW-DF2 its surface energy is 16% above that of the lowest face that was tried, (111), at chemical potentials midway between those of the film's equilibria with its two neighbouring solids. In rev-vdW-DF2's tests of this slab with Cl, CO and an adatom, a finer k-mesh than the energies' moved an energy of adsorption by up to 0.01 eV (0.9%), a wider cell (where the site was the same) by 0.05 eV (3.9%), and more held layers by 0.03 eV (2.3%), where the percentages are of those energies' mean size. Large adsorbates in the wide cell also shift the top atoms sideways, by up to 0.5 Å, which those tests don't cover. ", "method": "Plane-wave PAW DFT in our DFT code. rev-vdW-DF2 made the structures and vibrations, from starts that learned potentials proposed, and r²SCAN+rVV10, optB88-vdW and RPBE are single points on those structures. optB88-vdW is close kin to rev-vdW-DF2, so their agreement shows little, and RPBE has no dispersion, so it binds large fragments too weakly. A star marks what is adsorbed. Each fragment is alone in its cell on a clean face, where a film that grows is crowded and rough. Energies are electronic, with no zero-point energy unless they say so. The slab is Ni40Si40, with its lowest 32 atoms held, in a cell of 1.16 nm² by 25 Å, with a dipole correction. Its k-mesh is 2×2 shifted for structures and 3×3 shifted for energies, which are extrapolated from a Gaussian smearing of 0.2 eV. Each energy had a search for lower electronic states. rev-vdW-DF2's also tested for a magnet, and the other methods have spin only where it found one. Wavenumbers are with the slab held still, so by the reduced mass the stretch of a bond to one of its atoms is too low, by up to about half where that atom is much the lighter. Reactants and products are each at their lowest found, and apart, from runs that aren't among those timed here. Atoms count as bonded within 1.22 times the sum of their covalent radii plus 0.1 Å, and hollows of different stacking aren't told apart.", "search": "The learned potential PET-MAD began 18 scans and 40 guesses with the bonds half made, and refined the lowest, which it also tried at 24 other places. Another learned potential climbed from 32 copies of the lowest tops. DFT tried 1 of the lowest paths, and a lower one may exist. Moves between sites and conformers are taken to be faster than the step. One calculator jumped between all these structures, which is the likely cause of any warning on its trajectory's energy.", "known_errors": ["Against 15 barriers of small molecules on Ru, Rh, Ir and NiAl, derived from measurements (three are those of functionals that match molecular beams, one of them RPBE), the mean absolute error was 0.41 eV (46% of the mean size) in rev-vdW-DF2, 0.50 (55%) in r²SCAN+rVV10, 0.35 (39%) in optB88-vdW and 0.16 (18%) in RPBE. On average rev-vdW-DF2 put the 7 from the gas 0.56 eV (77%) too low, the 5 splittings on the surface 0.29 eV (31%) too low and the 3 recombinations 0.28 eV (22%) too high. In rev-vdW-DF2, 29 differences between them of over 0.2 eV (0.87 on average) were 58% off, and 86% had the right sign. So rev-vdW-DF2 missed our pass mark (0.2 eV and 25%, with differences under 50% off and 85% right in sign). RPBE met it. Trends between faces are barely tested. No measured case had a halogen, a precursor or a large ligand, or was on Mo or a silicide.", "A random 162 steps were searched again on PET-MAD alone, about three times as hard and from another seed. In rev-vdW-DF2 its top was over 0.1 eV lower (about 14% of a typical barrier) in 24, and that much higher in 11. Only 10 of the lower ones were converged saddles that lead to the products, and those were at most 0.5 eV lower.", "As a test of the program alone, VASP made r²SCAN+rVV10 single points on the same structures for 1099 steps of smaller fragments without spin. Its barriers differed from our DFT code's by a mean 0.004 eV (0.6% of their mean size), and by at most 0.03."], "outcome": "The top is a saddle that was converged on DFT's forces, with a negative curvature along its mode. DFT relaxations from its two sides gave the structures before and after it. Those could stop at 0.05 eV/Å, so either may be a shelf and no true minimum.", "top_above_the_reactants_eV": {"rev-vdW-DF2": 0.48, "r²SCAN+rVV10": 0.44, "optB88-vdW": 0.56, "RPBE": 0.45, "range": "0.12 eV, 25% of their mean size (0.12 eV without RPBE)"}, "reaction_energy_eV": {"rev-vdW-DF2": -0.02, "r²SCAN+rVV10": -0.15, "optB88-vdW": 0.02, "RPBE": -0.06, "range": "0.17 eV, of values near zero (0.17 eV without RPBE)", "signs": "too near zero to tell"}, "rates": {"about": "By transition-state theory, at kT/h over the highest in free energy of the top and the two sides, with no tunnelling, diffusion or count of equivalent paths. Where two fragments meet, a constant is per site, and is to be multiplied by both coverages. The adsorbate's atoms vibrate harmonically on a rigid slab, with imaginary modes and those under 50 cm⁻¹ raised to that, which understates the entropy of what is loosely bound.", "°C": [200, 300, 400], "forward": {"rev-vdW-DF2_zero_point_change_to_the_top_eV": -0.04, "rev-vdW-DF2_prefactor_over_the_top_at_300_°C_per_s": "7.4e+12", "log10_rate_constant_per_s": {"rev-vdW-DF2": [8.2, 9.0, 9.6], "r²SCAN+rVV10": [8.5, 9.3, 9.9], "optB88-vdW": [7.3, 8.3, 9.1], "RPBE": [8.5, 9.3, 9.9], "range": [1.2, 1.0, 0.8], "range_without_RPBE": [1.2, 1.0, 0.8]}}, "backward": {"rev-vdW-DF2_zero_point_change_to_the_top_eV": -0.05, "rev-vdW-DF2_prefactor_over_the_top_at_300_°C_per_s": "9.5e+12", "log10_rate_constant_per_s": {"rev-vdW-DF2": [8.2, 9.1, 9.7], "r²SCAN+rVV10": [7.2, 8.2, 9.0], "optB88-vdW": [7.8, 8.8, 9.4], "RPBE": [8.1, 9.0, 9.6], "range": [1.0, 0.9, 0.7], "range_without_RPBE": [1.0, 0.9, 0.7]}}}, "in_rev-vdW-DF2": {"apart": {"SiHC(CH3)(NCH3)2*": "N to 1 Si (×2); Si to 2 Ni and 1 Si", "SiC(CH3)(NCH3)2*": "N to 1 Ni and 1 Si; Si to 3 Ni and 2 Si; N to 1 Si", "H*": "H to 1 Si"}, "along_the_path": {"before": {"eV_against_the_top_on_the_structures_mesh": -0.05, "parting_Si11–H12_Å": 1.72, "bonded": "N to 1 Ni and 1 Si; Si to 3 Ni and 2 Si; H to 1 Ni; N to 1 Si"}, "top": {"eV_against_the_top_on_the_structures_mesh": 0.0, "parting_Si11–H12_Å": 1.82, "bonded": "N to 1 Ni and 1 Si; Si to 3 Ni and 2 Si; H to 1 Ni; N to 1 Si"}, "after": {"eV_against_the_top_on_the_structures_mesh": -0.21, "parting_Si11–H12_Å": 2.63, "bonded": "N to 1 Ni and 1 Si; Si to 3 Ni and 3 Si; H to 2 Ni; N to 1 Si"}}, "at_the_top": {"bonds_to_the_slab_Å": {"N5–Si(s)": [1.85], "N5–Ni(s)": [2.11], "Si11–Ni(s)": [2.27, 2.41, 2.64], "Si11–Si(s)": [2.37, 2.44], "H12–Ni(s)": [1.57], "N13–Si(s)": [1.75]}, "own_bonds_Å": {"C1–N5": 1.48, "N5–C6": 1.52, "C6–C7": 1.53, "C6–Si11": 1.99, "Si11–H12": 1.82, "C6–N13": 1.45, "N13–C14": 1.46}, "bader_charge_e": -1.15, "bader_charges_e": {"C1": 0.3, "N5": -1.28, "C6": 0.05, "C7": 0.01, "Si11": 1.07, "N13": -1.41, "C14": 0.33}, "work_function_eV": {"clean": 5.01, "with_it": 4.02}, "d_band_centre_of_the_bonded_atoms_when_clean_eV": -1.94, "largest_move_of_a_slab_atom_Å": 1.22, "wavenumbers_cm-1": "398i 65 111 131 161 187 209 236 267 278 287 310 325 343 358 363 432 509 582 701 717 750 869 1003 1026 1051 1074 1086 1089 1126 1149 1194 1350 1386 1394 1418 1421 1436 1437 1447 1455 1543 2885 2908 2947 2956 2972 2987 2996 3015 3021", "structure_Å": "C1 0.00 0.00 2.70; H2 0.79 0.60 3.18; H3 0.46 -0.91 2.29; H4 -0.74 -0.30 3.46; N5 -0.63 0.74 1.58; C6 -1.37 2.02 1.93; C7 -1.03 2.53 3.33; H8 -1.30 1.82 4.13; H9 0.04 2.75 3.42; H10 -1.59 3.47 3.50; Si11 -0.75 3.41 0.66; H12 0.66 4.43 1.21; N13 -2.79 1.85 1.72; C14 -3.54 1.07 2.71; H15 -3.17 0.03 2.77; H16 -4.59 1.03 2.40; H17 -3.49 1.53 3.71; Si(s) -0.98 -0.23 0.05; Ni(s) 0.71 1.30 0.05; Si(s) -0.14 2.74 -1.60; Ni(s) -2.29 3.72 -1.16; Si(s) -1.77 5.55 0.54; Ni(s) 1.40 3.74 0.01; Si(s) -3.43 2.12 0.11"}}, "doubts": ["Some of these results are doubtful; see the notes after them."], "notes_on_the_results": {"doubts": ["SiC(CH3)(NCH3)2* moves an atom of the slab by 1.15 Å, so it doesn't simply lie on the face as that was cut.", "The top moves an atom of the slab by 1.22 Å, so it doesn't simply lie on the face as that was cut."]}, "run_times": ["a search for a fragment's poses with the learned potential PET-MAD (97 atoms): 1,138 s on 16 vCPUs (AMD EPYC).", "a search for a step's saddles with the learned potential PET-MAD (97 atoms): 981 s on 16 vCPUs (AMD EPYC).", "rev-vdW-DF2 search for a saddle and its ends in our DFT code, with the learned potential PET-MAD choosing the steps (97 atoms): 492 s on 16 vCPUs (Intel Xeon).", "rev-vdW-DF2 relaxation of a slab in our DFT code (80 atoms): 40 s on 16 vCPUs (Intel Xeon).", "rev-vdW-DF2 single point on a slab in our DFT code, with a search for lower electronic states, 3 runs (80 to 97 atoms): 38 to 545 s each on 16 vCPUs (AMD EPYC, Intel Xeon).", "r²SCAN+rVV10 single point on a slab in our DFT code, with a search for lower electronic states, 2 runs (80 to 97 atoms): 193 to 477 s each on 16 vCPUs (AMD EPYC, Intel Xeon).", "optB88-vdW single point on a slab in our DFT code, with a search for lower electronic states, 2 runs (80 to 97 atoms): 35 to 150 s each on 16 vCPUs (AMD EPYC, Intel Xeon).", "RPBE single point on a slab in our DFT code, with a search for lower electronic states, 2 runs (80 to 97 atoms): 28 to 56 s each on 16 vCPUs (AMD EPYC, Intel Xeon).", "searches for saddles and their ends with a learned potential, and not DFT (97 atoms): 45 s on one shared H100.", "rev-vdW-DF2 force constants of an adsorbate by finite differences in our DFT code, 3 runs (97 atoms): 497 to 899 s each on 16 vCPUs (AMD EPYC, Intel Xeon)."]}